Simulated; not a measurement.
{"formula": "Lu3AlC", "space_group": "Pm-3m", "property": "plasma frequency and Fermi velocity", "method": {"name": "r²SCAN", "program": "The DFT code and BoltzTraP2 26.3.1", "known_error": "In our tests on 28 metals, its plasma frequencies missed the measured ones by 13% in the median and were mostly too high, most of all in the magnets Fe and FeSn, at 1.7 and 2.6 times the measured."}, "notes": ["BoltzTraP2 interpolated the bands from 1120 irreducible k-points. The sums over the Fermi surface are at 300 K, without spin–orbit coupling. The plasma frequency is Drude's, unscreened. All electrons are taken to have one mean free path λ, which isn't calculated. Correlations that make electrons heavier are left out."], "caution": "Some of these results are doubtful; see the notes after them.", "values": {"plasma_frequency_eV": 1.11, "rms_fermi_velocity_1e5_m_per_s": 3.4, "resistivity_times_mean_free_path_1e-16_ohm_m2": 143}, "structure": {"cell": {"a": 4.717}, "sites": [["Lu", "3c", 0, 0.5, 0.5], ["Al", "1a", 0, 0, 0], ["C", "1b", 0.5, 0.5, 0.5]], "relaxed_in": "r²SCAN", "starting_structure": "a calculated one from the Materials Project"}, "ground_state": {"method": "r²SCAN", "program": "dft", "energy_above_hull_meV_per_atom": 0, "magnetic_order": "none"}, "notes_on_the_results": {"notes": ["On their own k-mesh, these sums have 0.085 states per eV and atom at the Fermi level.", "In this method it has few carriers, whose number rests on a slight overlap of the bands, so these figures are only rough."]}, "run_times": {"this_property": ["r²SCAN single point with band energies, 7 runs (5 atoms, 500 k-points): from 8 s (bands at 40 k-points) to 22 s (bands at 320 k-points) on 4 vCPUs (Intel Xeon), summing to 1.9 min.", "r²SCAN single point with band energies, 2 runs (5 atoms, 500 k-points): 10 s (bands at 489 k-points) and 17 s (bands at 1,120 k-points) on 16 vCPUs (Intel Xeon).", "BoltzTraP2, band interpolation and Boltzmann transport, 5 runs (5 atoms, 5 bands): from 2 s (40 irreducible k-points) to 17 s (1,120 irreducible k-points) on 4 vCPUs (Intel Xeon), summing to 30 s.", "Together these used 17 vCPU-minutes."]}}